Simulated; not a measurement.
{"formula": "Rb2PaF7", "space_group": "C2/c", "property": "electronic permittivity and Born charges", "method": {"name": "HSE06 perturbation theory, with the ions held, on the structure from r²SCAN", "program": "dft", "known_error": "In our tests of HSE06 on 19 crystals without moments, the electronic permittivity was typically 2% from the measured one, and at worst 35% too low, but no tested crystal had Pa or a heavier actinide."}, "notes": ["The indices and the reflectance, at normal incidence, hold well below the gap and above the vibrations, and the polarisability is by Clausius and Mossotti's relation. A single permittivity is a mean over directions, and the single index and the reflectance follow from the mean electronic permittivity. The principal indices are listed lowest first, and the birefringence is their spread.", "Tensors have x along a and y in the plane of a and b, and a Born tensor is that of the atom at its site's listed position, with a row for each direction of the field. An element's sites are numbered in the structure's order.", "The structure's stability wasn't tested in HSE06.", "The values leave out spin–orbit coupling.", "The remaining notes are on the crystal's structure and ground state.", "Few compounds of Pa have been made, so a missing competing phase is likelier than usual.", "Where empty 5f levels set the gap, that in r²SCAN can be far narrower than a hybrid functional's, and we haven't tested it against measurement.", "With spin–orbit coupling a gap in r²SCAN is usually too narrow, so it needn't be nearer the real one than the gap without."], "structure": {"cell": {"a": 14.114, "b": 6.972, "c": 8.208, "beta": 124.75}, "sites": [["Rb", "8f", 0.1723, 0.0093, 0.112], ["Pa", "4e", 0, 0.4733, 0.25], ["F", "4e", 0, 0.1563, 0.25], ["F", "8f", 0.073, 0.3712, 0.0798], ["F", "8f", 0.1102, 0.2864, 0.7911], ["F", "8f", 0.1713, 0.3821, 0.4872]], "relaxed_in": "r²SCAN", "starting_structure": "a measured one from the Crystallography Open Database"}, "values": {"electronic_permittivity": 2.3, "refractive_index": 1.52, "principal_refractive_indices": [1.51, 1.516, 1.522], "birefringence": 0.012, "reflectance_below_the_gap": 0.042, "electronic_polarisability_Å3_per_formula_unit": 12.0, "electronic_permittivity_tensor": [[2.3, 0, -0.01], [0, 2.28, 0], [-0.01, 0, 2.31]], "born_charges_e": [{"site": "Rb", "mean": 1.3, "tensor": [[1.27, -0.01, 0.08], [-0.02, 1.36, 0.03], [0.06, 0.08, 1.28]]}, {"site": "Pa", "mean": 5.92, "tensor": [[6.02, 0, -0.3], [0, 5.62, 0], [-0.22, 0, 6.12]]}, {"site": "F1", "mean": -1.19, "tensor": [[-0.73, 0, -0.04], [0, -1.99, 0], [-0.01, 0, -0.85]]}, {"site": "F2", "mean": -1.28, "tensor": [[-1.42, 0.23, 0.69], [0.2, -0.84, 0.11], [0.71, 0.07, -1.58]]}, {"site": "F3", "mean": -1.19, "tensor": [[-1.27, 0.68, -0.05], [0.66, -1.52, 0.17], [-0.04, 0.15, -0.79]]}, {"site": "F4", "mean": -1.19, "tensor": [[-1.23, 0.22, -0.56], [0.22, -0.81, 0.29], [-0.61, 0.29, -1.54]]}]}, "ground_state": {"method": "r²SCAN", "program": "dft", "energy_above_hull_meV_per_atom": 0, "magnetic_order": "none"}, "run_times": {"this_property": ["HSE06 single point (20 atoms, 12 k-points): 43 s on 16 vCPUs (AMD EPYC).", "HSE06 DFPT permittivity and Born charges with their ground state (20 atoms, 12 k-points): 5.8 min on 16 vCPUs (AMD EPYC).", "Together these used 1.7 vCPU-hours."]}}